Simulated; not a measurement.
{"formula": "AuGe2Se2", "space_group": "C2/m", "property": "Mössbauer parameters", "of": {"nucleus": "197Au"}, "method": {"name": "r²SCAN+rVV10", "program": "dft", "known_error": "Those of linear gold(I) were 11 to 38% too small, and those of square-planar gold(III) up to 1.9 mm/s off, most of all where the measured one is near zero."}, "notes": ["Spin–orbit coupling is left out, which can move the gradients at and beside Au. In our tests it moved some heavy elements' by next to nothing, and Bi's in Bi₂Se₃ by over half.", "The line was fitted to shifts from −1.47 to +2.45 mm/s, so one outside that range may be further off."], "values": {"sites": {"Au": {"isomer_shift_mm_per_s": null, "quadrupole_splitting_mm_per_s": -3.5, "Vzz_1e21_V_per_m2": -33.0, "asymmetry": 0.08, "Vzz_axis": "towards a neighbouring Ge"}}}, "structure": {"cell": {"a": 21.291, "b": 3.58, "c": 6.125, "beta": 102.22}, "sites": [["Au", "4i", 0.2292, 0, 0.3091], ["Ge", "4i", 0.1236, 0, 0.4272], ["Ge", "4i", 0.3097, 0, 0.0489], ["Se", "4i", 0.108, 0, 0.8153], ["Se", "4i", 0.4467, 0, 0.7243]], "relaxed_in": "r²SCAN+rVV10", "starting_structure": "a calculated one from the Alexandria database"}, "ground_state": {"method": "r²SCAN+rVV10", "program": "dft", "energy_above_hull_meV_per_atom": 65, "magnetic_order": "none"}, "notes_on_the_results": {"notes": ["The parameters are for atoms at rest. Velocities are for the γ ray of 77.3 keV. The splitting has the sign of eQVzz, for the ground level's tabulated quadrupole moment Q of +547 mb (Stone, IAEA, INDC(NDS)-0833, 2021).", "At Au the isomer shift comes out as +2.63 mm/s.", "By Löwdin's projections in the DFT code, Au's d orbitals hold 9.63 electrons, and dxy + dx²−y² − (dxz + dyz)/2 − dz² is +0.11, with z along the axis of Vzz. These counts move charge from anions to cations, so they compare only between sites with like neighbours, and to about 0.03 electron. A positive imbalance makes Vzz more positive, but uneven p orbitals, which aren't counted, often outweigh it.", "The isomer shift is against a source in Pt, from the density at the nucleus by a straight line that is fitted to the measured shifts of 12 sites. It misses those by nearly a fifth of their range, so the shift isn't given as a value."]}, "run_times": {"this_property": ["r²SCAN+rVV10 single point with electric field gradients (10 atoms, 1,875 k-points): 54 s on 16 vCPUs (Intel Xeon).", "r²SCAN+rVV10 single point with electric field gradients on a coarser k-mesh as a check (10 atoms, 900 k-points): 22 s on 16 vCPUs (Intel Xeon).", "r²SCAN+rVV10 single point (10 atoms, 405 k-points): 19 s on 16 vCPUs (AMD EPYC).", "Together these used 25 vCPU-minutes."]}}